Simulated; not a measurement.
{"formula": "CsRbCO3", "space_group": "C2/c", "property": "spin–orbit splittings at the band edges", "method": {"name": "r²SCAN with spin–orbit coupling", "program": "dft", "known_error": "In our tests on 11 semiconductors with no atom heavier than tellurium, r²SCAN's split-off energies were typically 5% under the measured ones (in Carrier and Wei, arXiv:cond-mat/0403409), while its gaps are usually too narrow, and its spin splittings have had only one test against measurement (Sakano et al., arXiv:1205.3005)."}, "notes": ["The bands, and so the gap, were made self-consistent with spin–orbit coupling, with no atom moved.", "The crystal has an inversion, which with time reversal keeps every level twofold, so no band's spins are split.", "The remaining notes are on the crystal's structure and ground state.", "The gap in r²SCAN is typically 20 to 30% too narrow, by our tests."], "values": {"r²SCAN_gap_without_the_coupling_eV": 4.41, "r²SCAN_gap_with_the_coupling_eV": 4.42, "valence_top_at": "Γ", "conduction_bottom_at": "Γ", "valence_spin_splitting_meV": 0, "valence_spin_splitting_coefficient_α_eV_Å": 0, "conduction_spin_splitting_meV": 0, "conduction_spin_splitting_coefficient_α_eV_Å": 0}, "structure": {"cell": {"a": 6.158, "b": 10.698, "c": 6.961, "beta": 94.65}, "sites": [["Cs", "4e", 0, 0.332, 0.25], ["Rb", "4a", 0, 0, 0], ["C", "4e", 0, 0.6655, 0.25], ["O", "4e", 0, 0.7864, 0.25], ["O", "8f", 0.176, 0.3949, 0.7196]], "relaxed_in": "r²SCAN", "starting_structure": "a calculated one, made by putting other elements into a structure from the Materials Project or the Crystallography Open Database and relaxing it with the learned potential PET-OMat"}, "ground_state": {"method": "r²SCAN", "program": "dft", "energy_above_hull_meV_per_atom": 0, "magnetic_order": "none"}, "notes_on_the_results": {"notes": ["Without the coupling, neither edge is a threefold level that lies clear of the other bands, so no split-off energy is given."]}, "run_times": {"this_property": ["r²SCAN+SOC single point with band energies (12 atoms, 45 k-points, with a search for the band edges over many further k-points): 6 s on 16 vCPUs (AMD EPYC)."]}}